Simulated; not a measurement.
{"formula": "Tb2OS2", "space_group": "P2_1/c", "property": "elastic stiffness", "method": {"name": "r²SCAN, from the stresses under strains of about 1% with the atoms relaxed, at 0 K", "program": "our DFT code", "known_error": "In our tests of r²SCAN on semiconductors and insulators without moments, the bulk modulus was typically 6% from the measured one (167 crystals), and the shear modulus 4%, mostly too high (57)."}, "notes": ["The constants are the independent ones, in Voigt's notation, with x along a and y in the plane of a and b.", "The first three moduli are a polycrystal's, as Hill's means of Reuss's and Voigt's bounds, and they give the sound speeds and the Debye temperature. The hydrostatic bulk modulus is a single crystal's, in the limit of zero pressure. The minimum conductivity is Cahill's estimate of what vibrations alone would carry in the same solid fully disordered, at high temperature, and isn't the crystal's.", "An elastically stable crystal can still have unstable vibrations.", "With 4f held in the core, any softening from those electrons' order or their response to a strain is left out. In our tests on 19 such crystals of trivalent lanthanides, eight of them elements, the bulk modulus was typically 4% from the measured one.", "The remaining notes are on the crystal's structure and ground state.", "Tb is calculated as trivalent, with its 4f electrons held in the core, so their moment and levels are left out. Its PAW file is pslibrary's, regenerated with an added f projector that was set by agreement with VASP.", "Tb's filled 4f level can really lie above the anions' bands, and narrow the gap greatly.", "The gap in r²SCAN is usually too narrow, unless a real 4f level lies inside it."], "caution": "The crystal's structure or ground state is in some doubt; see the notes after the results.", "structure": {"cell": {"a": 8.296, "b": 6.925, "c": 6.883, "beta": 99.35}, "sites": [["Tb", "4e", 0.0768, 0.1426, 0.3206], ["Tb", "4e", 0.3616, 0.554, 0.2495], ["O", "4e", 0.1167, 0.0871, 0.6496], ["S", "4e", 0.1796, 0.6355, 0.5737], ["S", "4e", 0.4233, 0.2231, 0.4699]], "relaxed_in": "r²SCAN", "starting_structure": "a calculated one from the Materials Project"}, "values": {"bulk_modulus_GPa": 98.4, "shear_modulus_GPa": 46.8, "young_modulus_GPa": 121, "poisson_ratio": 0.29, "elastically_stable": true, "elastic_constants_GPa": {"C11": 153, "C12": 71.3, "C13": 56.6, "C22": 163, "C23": 82.2, "C33": 160, "C44": 51.5, "C55": 39.7, "C66": 58.7, "C15": -12.4, "C25": -2.2, "C35": -6.3, "C46": -1.1}, "density_g_per_cm3": 6.77, "hydrostatic_bulk_modulus_GPa": 97.2, "bulk_modulus_bounds_GPa": [97.2, 99.6], "shear_modulus_bounds_GPa": [45.8, 47.7], "universal_anisotropy_index": 0.23, "bulk_over_shear_modulus": 2.1, "young_moduli_along_x_y_z_GPa": [116, 107, 114], "linear_compressibilities_along_x_y_z_per_TPa": [4.2, 2.53, 3.55], "longitudinal_sound_speed_km_per_s": 4.87, "transverse_sound_speed_km_per_s": 2.63, "mean_sound_speed_km_per_s": 2.93, "debye_temperature_K": 324, "minimum_lattice_thermal_conductivity_W_per_m_K": 0.78}, "ground_state": {"method": "r²SCAN", "program": "our DFT code", "energy_above_hull_meV_per_atom": 6, "magnetic_order_without_4f_moments": "none"}, "notes_on_the_results": {"notes": ["The remaining notes are on the crystal's structure and ground state.", "Learned potentials relaxed some other structures of this formula and put them higher, and DFT didn't calculate them, so one may still be lower."]}, "run_times": {"this_property": ["Our DFT code, r²SCAN relaxation in a fixed cell for the elastic constants, 9 runs (20 atoms, 54 k-points): from 12 s (2 steps) to 32 s (4 steps) on 16 vCPUs (AMD EPYC), summing to 3.3 min."]}}